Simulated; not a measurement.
{"formula": "CrTa2O5N", "space_group": "Cmmm", "property": "magnetic ordering temperature, exchange couplings and magnons", "method": {"name": "r²SCAN+U (U = 1 eV on Cr) fit to collinear orders' energies, with a classical Monte Carlo", "program": "The DFT code and UppASD 6.0.2", "known_error": "On oxides and fluorides with a U it was mostly too low, and came within a quarter of the measured ordering temperature for 7 of 9 in our first test but only 1 of 11 in a second, where it gave 0.1 to 2 times the measured one, and it was far too high for a ferromagnetic iodide."}, "notes": ["These values belong to the calculated collinear order, which may well not be the real one, and another order would have others.", "The couplings are from the energies of collinear orders, with the relaxed crystal held. 15 runs were made, in cells of up to 36 atoms. The k-meshes have 24 to 48 points.", "The model leaves out anisotropy, which can hold a collinear order against a small gain.", "The Curie–Weiss temperature is much rougher than an ordering temperature, and can have the wrong sign where couplings compete.", "A coupling's neighbours are the number of such pairs that an atom of its first site has, on average.", "With the same couplings, quantum spins S would have mean-field and Curie–Weiss temperatures (S + 1)/S times as large as these classical ones.", "With a U the couplings and magnons may still be too strong. Classical spins order too low, which can hide that in the temperature.", "An element's sites are numbered as they come in the structure.", "The values leave out spin–orbit coupling.", "The remaining notes are on the crystal's structure and ground state.", "In our tests on oxides, the gap in r²SCAN with a U missed measured ones by 0.5 eV on average, and was about as often too wide as too narrow.", "r²SCAN+U can choose the wrong magnetic order, or give one to a crystal that really has none."], "caution": "Some of these results are doubtful; see the notes after them.", "structure": {"cell": {"a": 6.605, "b": 6.653, "c": 9.197}, "sites": [["Cr", "2a", 0, 0, 0], ["Cr", "2c", 0.5, 0, 0.5], ["Ta", "4k", 0, 0, 0.3434], ["Ta", "4l", 0, 0.5, 0.1679], ["O", "4i", 0, 0.3048, 0], ["O", "8n", 0, 0.3052, 0.3271], ["O", "8o", 0.1987, 0, 0.1631], ["N", "4h", 0.1968, 0, 0.5]], "relaxed_in": "r²SCAN+U (U = 1 eV on Cr)", "starting_structure": "a calculated one from the Alexandria database"}, "values": {"neel_temperature_K": null, "mean_field_temperature_K": null, "curie_weiss_temperature_K": -25, "model_keeps_the_order": false, "magnon_bandwidth_meV": null, "mean_spins_with_what_they_induce_μB": {"Cr1": 3.0, "Cr2": 3.0}, "chief_couplings": [{"pair": "Cr1–Cr1", "distance_Å": 4.69, "neighbours": 4, "spins": "half opposed", "J_meV": -0.04}, {"pair": "Cr1–Cr1", "distance_Å": 6.61, "neighbours": 2, "spins": "opposed", "J_meV": -1.01}, {"pair": "Cr1–Cr1", "distance_Å": 9.2, "neighbours": 2, "spins": "parallel", "J_meV": -0.02}, {"pair": "Cr2–Cr2", "distance_Å": 4.69, "neighbours": 4, "spins": "half opposed", "J_meV": -0.06}, {"pair": "Cr2–Cr2", "distance_Å": 6.61, "neighbours": 2, "spins": "opposed", "J_meV": -2.58}, {"pair": "Cr1–Cr2", "distance_Å": 5.67, "neighbours": 4, "spins": "half opposed", "J_meV": -0.49}, {"pair": "Cr1–Cr2", "distance_Å": 5.67, "neighbours": 4, "spins": "half opposed", "J_meV": -0.14}]}, "ground_state": {"method": "r²SCAN+U", "program": "dft", "energy_above_hull_meV_per_atom": 44, "magnetic_order": "antiferromagnetic"}, "notes_on_the_results": {"notes": ["They are fitted to E = −Σ J e·e over pairs of unit vectors, so a positive J favours parallel spins. There are 7 couplings, out to 9.2 Å, which take in those of longer bonds. The fit has no separate term for 5 bonds within that reach, the shortest at 6.65 Å, so their couplings are either missing or taken in by others. The fit misses the energies by 0.00 meV per spin, where those energies span 5.0 meV per spin.", "All of one atom's couplings add up to: Cr1 +1.98, Cr2 +5.16 meV. In such a sum each counts as positive where it favours this order. In the model, parallel spins lie 5.0 meV per spin above this order, with the structure held.", "Cooled in UppASD, the model ends in a spiral or canted state, 0.34 meV per spin below this order. That gain is 16.1% of the cooled state's energy. In that state the Cr1–Cr2 pairs at 5.67 Å that are parallel in this order have a mean cosine of −0.56, and the Cr1–Cr2 pairs at 5.67 Å that are opposed in this order have a mean cosine of −0.56.", "In a classical Monte Carlo (UppASD) the cooled state orders at 7.1 K, against 20 K in mean field. Since that state isn't the collinear order that was calculated, neither of its temperatures is given as a value.", "The remaining notes are on the crystal's structure and ground state.", "In rougher runs, whose k-points may differ, another magnetic order lies only 2.5 meV per Cr above the one that is given, and has a gap in r²SCAN+U that is about 0.5 eV narrower."]}, "run_times": {"this_property": ["r²SCAN+U single point, 6 runs (36 atoms, 24 k-points, spin-polarised): 9 to 19 s each on 16 vCPUs, summing to 85 s.", "r²SCAN+U single point, 9 runs (spin-polarised): from 12 s (18 atoms, 48 k-points) to 67 s (36 atoms, 24 k-points) on 4 vCPUs (AMD EPYC), summing to 6.0 min.", "UppASD, classical Heisenberg Monte Carlo temperature scan with the model's ground state (4 spins and 30 couplings per cell, supercells of some thousands of spins): 40 s on 16 vCPUs (AMD EPYC).", "Together these used 57 vCPU-minutes."]}}